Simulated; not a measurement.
{"property": "binding of a point defect to a dislocation", "host": "BAs", "host_structure": "zinc-blende", "dislocation": "90° Shockley partial", "burgers_vector": "1/6⟨112⟩, 1.95 Å long", "line": "⟨110⟩", "glide_plane": "{111}", "core": "As core", "form": "glide set, with the double-period reconstruction", "defect": "Zn in place of B", "series": ["Substitutes for B, and its vacancy, at the 90° Shockley partial (As core; double period) in BAs, by defect", "Zn in place of B at the dislocations of BAs, by dislocation"], "definition": "The defect's energy in the perfect crystal less that at its best place found at the core, each over the same cell without it, so that a positive value means attraction. The defect is defined by the atoms added and removed, and may take any shape. The main value has the Fermi level 15% of the way up each method's own gap, which is about as near to the middle as the clean cores stay neutral in both r²SCAN and HSE06, and on each side the charge that HSE06 makes stable there, among those found. The cores' own bands keep their filling.", "cell": "A periodic cell of 576 atoms, 13.5 Å long along the line, has two straight dislocations of opposite sign, joined by a ribbon of intrinsic stacking fault. Each lies 17 Å from the nearest other, and the cell was strained to cancel its mean stress, except along the line. The two cores are chemically unlike, and can carry opposite charges, which shifts each one's electrostatic potential. One dislocation takes the defect.", "method": "Plane-wave PAW DFT in our DFT code, at 0 K, with no vibrations or spin–orbit coupling. Every run has a cutoff of 330 eV (the middle of its fade, and below the program's default for many elements), with our DFT code's larger frozen core for As, and Gaussian smearing of 0.01 eV. r²SCAN relaxed the structures, at its own lattice. The values in HSE06 and a dielectric-dependent r²SCAN hybrid (10.7% exact exchange, which is 1/ε∞ in r²SCAN) are single points on those. Each supercell's energy follows our DFT code's search for lower electronic states, magnetic ones included. The reference is a perfect supercell of 576 atoms with the same length along the line. Forces are under 0.02 eV/Å, at the k-point (¼, ¼, ¼). Charged cells have Kumagai and Oba's correction, with r²SCAN's static permittivity (a mean of 9.4), and the two cells are aligned by the potential at the atoms farthest from the cores. A charge counts only where our own test finds its carriers bound to the defect, and not spread through the cell or along a core. A carrier that only a hybrid's own relaxation would trap is missed.", "search": "At the core the learned potential PET-MAD made 65 relaxations, from unlike sites and from random leaps. At each charge of the main search another learned potential relaxed 45 starts. DFT relaxed 13 structures: the lowest of those and some sites picked for their strain or bonding, and at other charges its own lowest and some with a bond opened. The perfect crystal was searched likewise, with 3 in DFT.", "known_errors": "This kind of calculation missed its small check against measurements. In Si, r²SCAN binds neutral O 44% and neutral B 90% more strongly than measured, and neutral Au 53% more weakly, though measurements average over sites. A weaker check of sites, mostly against images of nitride alloys, passed with 9 of 10: in eight cases in GaN, AlN and diamond (four from one experiment) r²SCAN puts the solute on the observed side of the core, as its size alone would, and in GaN it picks the dislocation that gathers more Al, but not the one that gathers more Mg. Binding energies in other hosts, and the charge levels, are unchecked. In 15 repeats, a cell with 1.8 times the atoms changed r²SCAN's binding by 0.025 eV (3%) on average, and by up to 0.08 eV (20%) for a charged dopant in GaAs. In 5, a longer line changed it by 0.016 eV (1%) on average. In 29 random cases, two searches from different seeds, one twice as wide and neither with exchanges of atoms, gave main values within 0.05 eV in 25. For a vacancy and an interstitial in SiC they differed by 0.6 and 0.7 eV (19 and 66%). In 6 cases the energy at some charge differed by over 0.1 eV, so the other charges and the levels are less sure. On 67 bindings in 14 semiconductors, r²SCAN in VASP differed by 0.024 eV (2%) on average, and at most by 0.18 eV (43%), for Cu in InP. That leaves out five in which VASP ended in another spin state, and those in which it gave no value. In 58 tests of r²SCAN, PBEsol and RPBE on small cells, these settings gave forces within 0.5% of those at 600 eV with the default cores.", "doubts": ["A charged defect's binding here includes the electrostatic potential of a charged line, which depends on the distance to the other core, and in a real crystal on its screening."], "charge": {"at_the_core": -1, "in_the_perfect_crystal": -1}, "binding_energy_eV": {"r²SCAN": 1.79, "HSE06": 1.89, "dielectric-dependent r²SCAN hybrid": 1.86}, "agreement": "All find attraction. They span 0.10 eV, or 5% of their mean size.", "by_charge": {"+1": {"r²SCAN at the core": "leaves holes in a band", "r²SCAN in the perfect crystal": "leaves holes in a band"}, "0": {"r²SCAN at the core": "leaves holes in a band", "r²SCAN in the perfect crystal": "leaves holes in a band"}, "−1": {"r²SCAN at the core": "4 As at 2.32–2.35 Å, 0.0 μB", "r²SCAN in the perfect crystal": "4 As at 2.26–2.27 Å, 0.0 μB", "binding_eV": {"r²SCAN": 1.79, "HSE06": 1.89}}}, "charge_levels": {"about": "Transitions between the charges that count, in eV above the perfect crystal's valence edge, so with no shallow, hydrogen-like ones. HSE06 has only the charges that r²SCAN makes stable, or nearly so, in or near its gap, at the core or in the crystal. The core's are given only within the window in which the clean core stays neutral, as judged by the clean array's bands and by opening a bond to trap two carriers. Here it's narrowed by a deeper trap, which separate runs found by relaxing a guest's charged form without the guest.", "r²SCAN": {"crystal's_gap": 1.4, "in_the_perfect_crystal": "none found", "window": [0.11, 0.23], "at_the_core": "none found", "binding_eV_with_the_Fermi_level_at_the_window's_ends": [1.79, 1.79]}, "HSE06": {"crystal's_gap": 1.84, "in_the_perfect_crystal": "none found", "window": [0.13, 0.6], "at_the_core": "none found", "binding_eV_with_the_Fermi_level_at_the_window's_ends": [1.89, 1.89]}}, "by_place": {"about": "r²SCAN's binding at each unlike place that it relaxed, with the charge −1 there and in the perfect crystal.", "columns": ["x from the core's middle (Å)", "y", "the clean site's volume (% over the crystal's)", "nearest atoms", "binding (eV)"], "rows": [[2.2, 2.6, 9.9, "4 As at 2.32–2.35 Å", 1.79], [-0.9, 2.7, 7.4, "4 As at 2.30–2.34 Å", 1.6], [-0.8, 2.7, 7.6, "4 As at 2.31–2.33 Å", 1.48], [-0.4, 0.1, 1.2, "4 As at 2.28–2.32 Å", 1.31], [9.1, 8.4, 0.3, "4 As at 2.27 Å", 0.04, "between the dislocations"], [-2.6, -2.9, -4.3, "4 As at 2.23–2.25 Å", -0.23]]}, "structures_in_r²SCAN": {"about": "Of the main states. Atoms are given in Å from the guest, with z along the line, and at the core y normal to {111}. The crystal's nearest neighbours are 2.07 Å apart. A Löwdin charge depends on its basis, and suits only a comparison of the two places.", "clean_core": {"period_ang": 6.77, "in_6.77_ang_of_line": {"rings_of_3_4_5_or_7_atoms": {"5": 4, "7": 8}, "atoms_without_their_four_usual_neighbours": {"As bonded to 1 As and 3 B": 4}}, "shortest_and_longest_bonds_ang": {"B–As": [2.02, 2.24], "As–As": [2.54, 2.55]}, "least_and_greatest_bond_angle_deg": [94, 134]}, "at_the_core": {"ang_from_the_core's_middle": 3.4, "side": "away from the extra half-plane (stretched)", "clean_site's_Voronoi_volume_percent_over_the_crystal's": 9.9, "clean_site's_neighbours": {"As": 4}, "electron's_potential_energy_at_the_clean_site_over_the_far_atoms'_eV": -0.93, "nearest_atoms": "4 As at 2.32–2.35 Å", "ang_off_its_site": 0.11, "host_atoms_that_moved_over_0.3_bonds": 0, "Lowdin_charge_e": 1.26, "moment_added_to_the_cell_muB": 0.0, "charge_correction_eV": 0.09, "atoms": ["Zn 0.00 0.00 0.00", "As 1.30 -0.60 1.82", "As 1.34 -0.62 -1.80", "As 0.04 2.35 0.00", "As -2.25 -0.70 0.09", "B 0.21 0.14 -3.39", "B -3.02 0.07 -1.66", "B 0.21 0.14 3.44", "B 1.52 -2.64 1.68", "B -3.04 0.06 1.80", "As 0.73 -3.46 -0.14", "B -0.94 2.98 -1.69", "B -0.94 2.96 1.71", "B 2.04 2.98 0.00", "B 1.68 -2.66 -1.79", "B 3.20 0.18 1.72", "B 3.21 0.19 -1.71"]}, "in_the_perfect_crystal": {"nearest_atoms": "4 As at 2.26–2.27 Å", "ang_off_its_site": 0.0, "host_atoms_that_moved_over_0.3_bonds": 0, "Lowdin_charge_e": 1.3, "moment_added_to_the_cell_muB": 0.0, "charge_correction_eV": 0.1, "atoms": ["Zn 0.00 0.00 0.00", "As 1.07 -0.76 1.84", "As 1.07 -0.76 -1.84", "As 0.00 2.27 0.00", "As -2.14 -0.76 0.00", "B 0.02 -0.02 -3.43", "B 0.02 -0.01 3.43", "B -2.99 -0.01 -1.71", "B -2.99 -0.01 1.71", "B -0.98 2.82 -1.71", "B -0.98 2.82 1.71", "B 1.97 2.82 0.00", "B -2.00 -2.80 0.00", "B 2.98 -0.01 -1.73", "B 2.98 -0.01 1.73", "B 1.01 -2.80 -1.73", "B 1.01 -2.80 1.73"]}}, "run_times": ["r²SCAN relaxation of the host alone in the dipole's cell, with a search for lower electronic states, in our DFT code (576 atoms): 20 s on one H100.", "a search of a defect's sites and shapes, with the learned potential PET-MAD, 2 runs (576 atoms): 215 to 394 s each on 16 vCPUs (AMD EPYC 9755, Intel Xeon).", "r²SCAN relaxation of the defect in the dipole's cell, with a search for lower electronic states, in our DFT code, 13 runs (576 atoms): 22 to 42 s each on one H100.", "relaxations with a learned potential, and not DFT, 6 runs (576 atoms): 4 to 11 s each on one shared H100.", "HSE06 single point of the defect in the dipole's cell, with a search for lower electronic states, in our DFT code (576 atoms): 45 s on one H100.", "HSE06 single point of the host alone in the dipole's cell, with a search for lower electronic states, in our DFT code (576 atoms): 34 s on one H100.", "r²SCAN relaxation of carriers that the clean core traps, in the dipole's cell, with a search for lower electronic states, in our DFT code, 2 runs (576 atoms): 22 s each on one H100.", "HSE06 single point of carriers that the clean core traps, in the dipole's cell, with a search for lower electronic states, in our DFT code (576 atoms): 34 s on one H100.", "dielectric-dependent r²SCAN hybrid single point of the defect in the dipole's cell, with a search for lower electronic states, in our DFT code (576 atoms): 48 s on one H100.", "dielectric-dependent r²SCAN hybrid single point of the host alone in the dipole's cell, with a search for lower electronic states, in our DFT code (576 atoms): 42 s on one H100.", "r²SCAN relaxation of the host alone in the perfect supercell, with a search for lower electronic states, in our DFT code (576 atoms): 20 s on one H100.", "r²SCAN relaxation of the defect in the perfect supercell, with a search for lower electronic states, in our DFT code, 3 runs (576 atoms): 20 to 38 s each on one H100.", "HSE06 single point of the defect in the perfect supercell, with a search for lower electronic states, in our DFT code (576 atoms): 42 s on one H100.", "HSE06 single point of the host alone in the perfect supercell, with a search for lower electronic states, in our DFT code (576 atoms): 38 s on one H100.", "dielectric-dependent r²SCAN hybrid single point of the defect in the perfect supercell, with a search for lower electronic states, in our DFT code (576 atoms): 49 s on one H100.", "dielectric-dependent r²SCAN hybrid single point of the host alone in the perfect supercell, with a search for lower electronic states, in our DFT code (576 atoms): 47 s on one H100."]}